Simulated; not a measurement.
{"formula": "SrSb2S4", "space_group": "P2_1/c", "property": "spin–orbit splittings at the band edges", "method": {"name": "r²SCAN with spin–orbit coupling", "program": "dft", "known_error": "In our tests on 11 semiconductors with no atom heavier than tellurium, r²SCAN's split-off energies were typically 5% under the measured ones (in Carrier and Wei, arXiv:cond-mat/0403409), while its gaps are usually too narrow, and its spin splittings have had only one test against measurement (Sakano et al., arXiv:1205.3005)."}, "notes": ["The bands, and so the gap, were made self-consistent with spin–orbit coupling, with no atom moved.", "The crystal has an inversion, which with time reversal keeps every level twofold, so no band's spins are split.", "Coordinates of k are in the reciprocal axes of the conventional cell.", "The remaining notes are on the crystal's structure and ground state.", "The gap in r²SCAN+rVV10 is typically 20 to 30% too narrow, by our tests."], "structure": {"cell": {"a": 8.779, "b": 8.041, "c": 20.27, "beta": 100.05}, "sites": [["Sr", "4e", 0.0096, 0.0387, 0.2944], ["Sr", "4e", 0.4872, 0.5456, 0.1964], ["Sb", "4e", 0.0743, 0.7054, 0.967], ["Sb", "4e", 0.1988, 0.5294, 0.6245], ["Sb", "4e", 0.3559, 0.1496, 0.5023], ["Sb", "4e", 0.349, -0.0019, 0.8843], ["S", "4e", 0.0022, 0.1617, 0.1556], ["S", "4e", 0.1298, 0.5019, 0.0762], ["S", "4e", 0.1581, 0.1438, 0.9719], ["S", "4e", 0.2434, 0.6842, 0.7309], ["S", "4e", 0.2715, 0.5438, 0.9069], ["S", "4e", 0.2675, 0.157, 0.7823], ["S", "4e", 0.4226, 0.16, 0.1567], ["S", "4e", 0.4585, 0.713, 0.5661]], "relaxed_in": "r²SCAN+rVV10", "starting_structure": "a guess, made by putting other elements into another crystal's structure, and relaxing or resizing it with learned potentials"}, "values": {"r²SCAN_gap_without_the_coupling_eV": 1.69, "r²SCAN_gap_with_the_coupling_eV": 1.65, "valence_top_at": "zone-boundary point k = (0.5, 0, 0)", "conduction_bottom_at": "near k = (0, 0.42, 0)", "valence_spin_splitting_meV": 0, "valence_spin_splitting_coefficient_α_eV_Å": 0, "conduction_spin_splitting_meV": 0, "conduction_spin_splitting_coefficient_α_eV_Å": 0}, "ground_state": {"method": "r²SCAN+rVV10", "program": "dft", "energy_above_hull_meV_per_atom": 0, "magnetic_order": "none"}, "notes_on_the_results": {"notes": ["Without the coupling, neither edge is a threefold level that lies clear of the other bands, so no split-off energy is given."]}, "run_times": {"this_property": ["r²SCAN single point, 2 runs (56 atoms): 11 s (9 k-points) and 25 s (32 k-points) on 16 vCPUs (AMD EPYC).", "r²SCAN single point with band energies, 4 runs (56 atoms, 9 k-points): from 27 s (bands at 21 k-points) to 1.8 min (bands at 42 k-points) on 16 vCPUs, summing to 4.4 min.", "r²SCAN+SOC single point with band energies (56 atoms, 9 k-points, with a search for the band edges over many further k-points): 1.7 min on 16 vCPUs (Intel Xeon).", "Together these used 1.8 vCPU-hours."]}}